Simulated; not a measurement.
{"series": "Loss of Me from PtMe3Z as a radical, in the gas", "what_changes": "the ligand Z, which stays", "about": "These values are gathered from the members' own records, and the series may have further members that aren't given here. A pair of members is compared in the methods that have both. The methods disagree on it if two put it in opposite orders, each by more than any stated margin, and it's otherwise too close to tell if one is within that margin. Signs are counted likewise. A percentage is null where the mean size is within the margin. Agreement between methods doesn't show that they're right.", "quantities": [{"quantity": "the reaction's enthalpy at 298 K, in kJ/mol", "methods_and_checks": ["Single points, in Gaussian bases, on PBE0-D3(BJ) structures, with shared vibrational and spin–orbit terms. CCSD(T) is in a triple-zeta basis, with MP2's correction to quadruple zeta. A member may never have been made. The check that follows covers only the members that are marked as within it. On 30 measured transition metals' bond enthalpies (nearly all to F, Cl or methyl, and none of them to Zr or Hf), ωB97M-V is off by a mean of 18 kJ/mol (4.8%), and passes the marks that were set beforehand."], "members": [{"member": "PtCpMe3 (Z = Cp)", "ωB97M-V": 215.8, "PBE0-D3(BJ)": 212.0, "r²SCAN-D4": 201.8, "ωB97M(2)": 230.4, "CCSD(T)": 225.7}, {"member": "Pt(MeCp)Me3 (Z = MeCp, methylcyclopentadienyl)", "ωB97M-V": 217.3, "PBE0-D3(BJ)": 212.5, "r²SCAN-D4": 201.5, "ωB97M(2)": 231.6, "CCSD(T)": 227.1}, {"member": "Pt(EtCp)Me3 (Z = EtCp, ethylcyclopentadienyl)", "ωB97M-V": 216.3, "PBE0-D3(BJ)": 211.6, "r²SCAN-D4": 200.6, "ωB97M(2)": 230.4, "CCSD(T)": 225.8}, {"member": "Pt(C5Me5)Me3 (Z = C5Me5, pentamethylcyclopentadienyl)", "ωB97M-V": 216.6, "PBE0-D3(BJ)": 210.6, "r²SCAN-D4": 197.9, "ωB97M(2)": 229.9}], "agreement": {"margin": 4.0, "all methods": {"on_each_member's_sign": {"agree": 4, "disagree": 0}, "on_each_pair's_order": {"agree": 0, "disagree": 0, "too_close_to_tell": 6}}, "PBE0-D3(BJ) against ωB97M-V": {"on_each_member's_sign": {"agree": 4, "disagree": 0}, "on_each_pair's_order": {"agree": 0, "disagree": 0, "too_close_to_tell": 6}, "mean_difference": -4.83, "mean_absolute_difference_as_percent_of_the_mean_size": 2.2, "mean_absolute_difference_in_changes_between_members_as_percent_of_their_mean_size": null}, "r²SCAN-D4 against ωB97M-V": {"on_each_member's_sign": {"agree": 4, "disagree": 0}, "on_each_pair's_order": {"agree": 0, "disagree": 0, "too_close_to_tell": 6}, "mean_difference": -16.1, "mean_absolute_difference_as_percent_of_the_mean_size": 7.4, "mean_absolute_difference_in_changes_between_members_as_percent_of_their_mean_size": null}, "ωB97M(2) against ωB97M-V": {"on_each_member's_sign": {"agree": 4, "disagree": 0}, "on_each_pair's_order": {"agree": 0, "disagree": 0, "too_close_to_tell": 6}, "mean_difference": 14.1, "mean_absolute_difference_as_percent_of_the_mean_size": 6.5, "mean_absolute_difference_in_changes_between_members_as_percent_of_their_mean_size": null}, "CCSD(T) against ωB97M-V": {"on_each_member's_sign": {"agree": 3, "disagree": 0}, "on_each_pair's_order": {"agree": 0, "disagree": 0, "too_close_to_tell": 3}, "mean_difference": 9.73, "mean_absolute_difference_as_percent_of_the_mean_size": 4.5, "mean_absolute_difference_in_changes_between_members_as_percent_of_their_mean_size": null}}}, {"quantity": "the length of the bond that breaks, in Å", "methods_and_checks": ["Relaxed in PBE0-D3(BJ), in the DFT code. On 33 measured gas-phase bond lengths, PBE0-D3(BJ) is off by a mean of 0.009 Å (0.5%), and passes the marks that were set beforehand."], "members": [{"member": "PtCpMe3 (Z = Cp)", "PBE0-D3(BJ)": 2.051}, {"member": "Pt(MeCp)Me3 (Z = MeCp, methylcyclopentadienyl)", "PBE0-D3(BJ)": 2.053}, {"member": "Pt(EtCp)Me3 (Z = EtCp, ethylcyclopentadienyl)", "PBE0-D3(BJ)": 2.052}, {"member": "Pt(C5Me5)Me3 (Z = C5Me5, pentamethylcyclopentadienyl)", "PBE0-D3(BJ)": 2.057}]}]}